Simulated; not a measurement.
{"formula": "CaUO4", "space_group": "R-3m", "property": "large polarons", "method": {"name": "r²SCAN, by Fröhlich's model and Feynman's solution of it, from the band masses, the Born charges and the vibrations at Γ", "program": "dft", "known_error": "In our tests on six simple semiconductors and halides, the electrons' coupling lay within 20% of the value that follows from measurements in five (listed by Devreese, arXiv:cond-mat/0004497) and was half of it in CuCl (whose measured phonon we took from memory), and holes, edges of d or f bands and compounds of Pb, Bi or Po weren't tested."}, "notes": ["Spin–orbit coupling is left out. Where an edge is made of the levels of U, other than s levels, it can change that carrier's mass severalfold, and the other values change with the mass.", "Masses are in electron masses, at the polar phonons' energy from each band edge, and α is the Fröhlich coupling. The model leaves out short-range forces, which can trap a carrier whatever its α.", "Here k is in the reciprocal vectors of the cell that is given.", "The remaining notes are on the crystal's structure and ground state.", "Where empty 5f levels set the gap, that in r²SCAN can be far narrower than a hybrid functional's, and we haven't tested it against measurement.", "With spin–orbit coupling a gap in r²SCAN is usually too narrow, so it needn't be nearer the real one than the gap without."], "caution": "Some of these results are doubtful; see the notes after them.", "values": {"electron_frohlich_coupling": 4.11, "electron_polaron_binding_meV": 317, "electron_polaron_mass_m_e": null, "hole_frohlich_coupling": 2.51, "hole_polaron_binding_meV": 185, "hole_polaron_mass_m_e": 4.0, "mean_longitudinal_polar_phonon_meV": 71}, "structure": {"cell": {"a": 3.874, "c": 17.617}, "sites": [["Ca", "3a", 0, 0, 0], ["U", "3b", 0, 0, 0.5], ["O", "6c", 0, 0, 0.137], ["O", "6c", 0, 0, 0.3884]], "relaxed_in": "r²SCAN", "starting_structure": "a calculated one from the Materials Project"}, "ground_state": {"method": "r²SCAN", "program": "dft", "energy_above_hull_meV_per_atom": 0, "magnetic_order": "none"}, "notes_on_the_results": {"notes": ["Those differ slightly, which adds to the error of any difference between the runs, and can by itself fail a check.", "ε∞ is 5.63 and ε₀ is 18.1, and 1/ε∞ − 1/ε₀, as a mean over directions, is 0.122. The longitudinal polar modes that screen most lie between 52 and 90 meV.", "Electrons, at the zone-boundary point k = (0.5, 0, 0.5): the conductivity mass is 4.4, and α uses ⟨√m⟩² = 5.6. Summed over the polar modes, α is 4.11, and with a mean phonon of 73 meV the length √(ħ/2mω) is 3.1 Å. The polaron is bound by 317 meV, and its mass is 23. With the band's anisotropy, the coupling adds to the polaron's mass, to first order, as α = 5.87 would in a round band. By direction and band, the masses run from about 2.2 to 500 or more, so one mass stands for them only roughly. The polaron's mass counts as no value, since at so strong a coupling it rises steeply with any error in α, and the carrier may trap itself. Many carriers would lie further from the edge than the band was followed, so the conductivity mass and the polaron's mass are rough.", "Holes, at a point near k = (0.22, 0, 0.82): the conductivity mass is 2.3, and α uses ⟨√m⟩² = 2.1. Summed over the polar modes, α is 2.51, and with a mean phonon of 71 meV the length √(ħ/2mω) is 5.0 Å. The polaron is bound by 185 meV, and its mass is 4.0. With the band's anisotropy, the coupling adds to the polaron's mass, to first order, as α = 2.84 would in a round band. By direction and band, the masses run from about 0.99 to 3.6 or more, so one mass stands for them only roughly. So heavy a carrier, with so short a length, may really be a small polaron, which this model doesn't describe.", "Each band within 0.12 eV of an edge is calculated out to 0.4 Å⁻¹ from it, and interpolated smoothly between the calculated directions. The conductivity mass is from the carriers' mean squared speed in those bands, by Boltzmann's weights. Their kT is set to two fifths of the phonons' energy, so that a parabolic band's current would be carried at that energy.", "For the coupling and the range of masses, a band is taken as a parabola in each direction, which understates α and the polaron's mass where it flattens further out. Where it doesn't reach the phonons' energy, the parabola is fitted where it comes nearest to that, and is rough. In the coupling, a split-off band counts by its Boltzmann factor at 300 K, or is left out if it's over 0.04 eV away and flat in some direction. A polaron's mass is the conductivity mass times the factor that Feynman's whole solution gives for the ellipsoid that best fits its band."]}, "run_times": {"this_property": ["r²SCAN DFPT Γ-point phonons, permittivity and Born charges with their ground state (6 atoms, 196 k-points, 256-point k-mesh for the field's response in a reduced basis, 576-point k-mesh for the sum of the electric susceptibility): 79 s on 16 vCPUs (AMD EPYC).", "r²SCAN single point with band energies, 2 runs (6 atoms, 108 k-points): 8 s (bands at 98 k-points) and 10 s (bands at 197 k-points) on 4 vCPUs (AMD EPYC).", "r²SCAN single point with band energies (6 atoms, 108 k-points, bands at 169 k-points): 20 s on 4 vCPUs (Intel Xeon).", "Together these used 24 vCPU-minutes."]}}